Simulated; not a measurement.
{"formula": "Bi3Mn2O7", "space_group": "Cm", "property": "orbital make-up of the electronic states", "method": {"name": "r²SCAN+U (U = 1.7 eV on Mn), with Löwdin's projections of the states", "program": "our DFT code", "known_error": "In our tests on eleven compounds of Cr to Ni, VASP's U, which acts on other orbitals than our DFT code's, gave the d states 1 to 9 points more of the valence edge, in one made the lowest empty state another band's, and moved the d states' centre up by up to 0.4 eV and the anion's p down by up to 0.6 in the five where those were compared, while another choice of orbitals often changes a share by 10 to 60% of itself."}, "notes": ["Our DFT code projects the states on free atoms' orbitals, made orthogonal by Löwdin's method, and our own script averages over energy, so counts and shares are approximate.", "A shell's centre is the mean energy of the middle 80% of its filled states, over all its element's atoms, and its marks are the means around their 10% and 90% points. Its count includes its share of the bonds, so a formally empty shell has one too.", "What a shell has below the lowest energy that is counted, as in the 2s bands of N, O and F, is left out, so its count can be short.", "Energies are from the valence-band top, and states are counted down to −12 eV, or −17 for Bi 6s. A shell may have gaps between its marks, so its centre is a mean and needn't be a level. Weight in a distant band can pull a mark far out, and the centre too.", "The U lowers the filled states of the shell that it acts on and raises the empty ones, so these figures depend on its size.", "The shares of the highest filled and the lowest empty state are means over any states that are degenerate with them. Those within 0.3 eV can differ, since a flatter band nearby can outweigh that state.", "The rest of the states lies in shells that aren't named, such as most elements' outer s, or in no orbital, as between the atoms. Most metals' empty p shells aren't projected on, so their neighbours' counts and shares take in part of that weight.", "These states are calculated without spin–orbit coupling, which would split Bi 6p.", "The remaining notes are on the crystal's structure and ground state.", "In our tests on oxides, the gap in r²SCAN with a U missed measured ones by 0.5 eV on average, and was about as often too wide as too narrow.", "r²SCAN+U can choose the wrong magnetic order, or give one to a crystal that really has none."], "caution": "The crystal's structure or ground state is in some doubt; see the notes after the results.", "structure": {"cell": {"a": 5.565, "b": 21.711, "c": 5.661, "beta": 88.67}, "sites": [["Bi", "2a", 0, 0, 0], ["Bi", "2a", 0.4276, 0, 0.4891], ["Bi", "4b", 0.4421, 0.1817, 0.5949], ["Bi", "4b", 0.4886, 0.3192, 0.0051], ["Mn", "4b", 0.4529, 0.4041, 0.542], ["Mn", "4b", 0.4749, 0.0977, 0.0751], ["O", "2a", 0.3764, 0, 0.1153], ["O", "2a", 1.0434, 0, 0.5953], ["O", "4b", 0.2576, 0.4137, 0.2479], ["O", "4b", 0.1621, 0.3875, 0.7845], ["O", "4b", 0.1707, 0.0948, 0.8973], ["O", "4b", 0.2989, 0.1, 0.3864], ["O", "4b", 0.3755, 0.2058, -0.0231], ["O", "4b", 0.5374, 0.3062, 0.6272]], "relaxed_in": "r²SCAN+U (U = 1.7 eV on Mn)", "starting_structure": "a calculated one from the Materials Project"}, "values": {"filled_shells": {"Bi 6s": {"electrons_per_atom": 1.7, "centre_eV": -9.7, "lower_mark_eV": -11.2, "upper_mark_eV": -2.7}, "Bi 6p": {"electrons_per_atom": 1.4, "centre_eV": -4.61, "lower_mark_eV": -6.3, "upper_mark_eV": -2.2}, "Mn 3d": {"electrons_per_atom": 5.0, "centre_eV": -3.39, "lower_mark_eV": -5.9, "upper_mark_eV": -0.9}, "O 2p": {"electrons_per_atom": 5.0, "centre_eV": -3.75, "lower_mark_eV": -6.3, "upper_mark_eV": -1.6}}, "shares_within_0.3_eV_of_the_valence_band_top_percent": {"Mn 3d": 48, "O 2p": 44, "Bi 6p": 2, "Bi 6s": 1, "the rest": 5}, "shares_within_0.3_eV_of_the_conduction_band_bottom_percent": {"Mn 3d": 37, "O 2p": 27, "Bi 6p": 22, "Bi 6s": 1, "the rest": 13}, "shares_of_the_highest_filled_state_percent": {"Mn 3d": 49, "O 2p": 45, "Bi 6p": 2, "the rest": 4}, "shares_of_the_lowest_empty_state_percent": {"Mn 3d": 33, "Bi 6p": 28, "O 2p": 22, "Bi 6s": 1, "the rest": 16}}, "ground_state": {"method": "r²SCAN+U", "program": "our DFT code", "energy_above_hull_meV_per_atom": 61, "magnetic_order": "antiferromagnetic"}, "notes_on_the_results": {"notes": ["The remaining notes are on the crystal's structure and ground state.", "The crystal's relaxation moved far from the starting structure.", "The electrons with a U may settle in several states, and this is the lowest that a search found in this cell."]}, "run_times": {"this_property": ["Our DFT code, r²SCAN+U single point with density of states (24 atoms, 180 k-points, 1,210-point k-mesh for the density of states, spin-polarised): 13 min on 16 vCPUs (AMD EPYC)."]}}